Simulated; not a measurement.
{"material": "amorphous Al₅₁Si₂₅Zr₂₄ oxide", "nominal_atomic_percent": {"Al": 18.58, "O": 63.57, "Si": 9.11, "Zr": 8.74}, "how_its_cells_were_made": "The learned potential PET-MAD-S 1.6 cooled 6 melts of about 99 atoms (starting temperature 3300 to 4300 K) at 73 to 95 K/ps, with its pressure corrected to DFT's, to 45% of their starting temperature, and then to 300 K in a few ps. VASP, in r²SCAN+rVV10 without spin, then relaxed each glass's atoms and volume at 0 K. Springs kept the hot anions from pairing. So fast a quench leaves more disorder than a real glass has, and the composition may really crystallise or unmix.", "cell": "Number 5 of 6. One cell's values scatter about the glass's.", "atoms_in_the_cell": {"Al": 18, "O": 63, "Si": 9, "Zr": 9}, "structure": {"method": "A learned potential's quench, last relaxed in r²SCAN+rVV10 by our DFT code.", "cubic_cell_side_angstrom": 10.608, "positions_angstrom": {"Al": [[9.73, 2.53, 10.05], [4.88, 4.82, 6.75], [8.56, 9.62, 3.86], [7.65, 6.1, 7.91], [0.51, 9.03, 10.17], [3.73, 5.79, 1.79], [7.99, 8.25, 10.24], [7.72, 1.97, 4.73], [6.67, 7.71, 5.29], [1.08, 2.14, 3.56], [1.21, 4.36, 2.16], [1.59, 7.27, 7.71], [3.58, 0.79, 8.89], [1.2, 10.11, 7.29], [5.03, 5.66, 9.63], [3.56, 3.95, 4.36], [6.14, 10.5, 0.13], [2.47, 1.1, 5.66]], "O": [[5.86, 8.89, 6.4], [7.58, 5.29, 1.87], [5.6, 9.51, 1.52], [2.74, 4.91, 2.97], [0.53, 8.38, 2.49], [9.12, 10.23, 2.38], [4.07, 4.78, 8.36], [7.57, 0.66, 0.57], [1.13, 8.84, 8.52], [1.24, 4.88, 0.45], [6.52, 1.4, 3.5], [3.66, 9.56, 8.91], [0.31, 7.44, 6.59], [6.72, 1.84, 6.18], [10.17, 0.11, 7.18], [4.35, 7.31, 10.03], [2.32, 0.89, 7.48], [1.42, 0.49, 2.97], [5.07, 3.8, 3.44], [5.29, 6.51, 5.64], [4.46, 1.49, 2.31], [4.31, 0.71, 5.36], [3.24, 7.46, 7.03], [4.94, 1.39, 7.95], [7.92, 3.5, 4.01], [6.83, 9.22, 4.07], [8.64, 6.94, 9.27], [0.31, 7.34, 0.11], [6.62, 4.67, 7.11], [3.29, 5.25, 5.61], [0.37, 3.46, 9.23], [7.57, 7.74, 1.24], [4.44, 0.41, 10.57], [9.71, 5.75, 5.1], [7.36, 6.75, 3.81], [6.05, 6.7, 8.42], [2.56, 2.52, 4.51], [6.6, 9.22, 9.57], [8.39, 2.11, 9.04], [6.52, 2.99, 1.34], [2.72, 2.06, 9.93], [5.23, 6.63, 2.12], [0.15, 5.87, 2.36], [0.63, 1.46, 5.21], [9.54, 8.47, 4.7], [3.41, 9.72, 2.55], [3.91, 4.86, 0.29], [1.84, 2.7, 1.89], [8.78, 0.5, 4.85], [8.97, 4.85, 8.06], [6.57, 4.82, 10.04], [8.96, 3.95, 0.3], [1.36, 5.81, 8.62], [3.15, 7.74, 4.35], [0.01, 3.53, 3.26], [9.14, 2.49, 6.14], [10.19, 1.24, 0.51], [9.39, 9.47, 10.44], [2.57, 7.16, 1.47], [1.87, 9.84, 0.34], [1.86, 9.91, 5.62], [4.54, 3.21, 6.03], [8.08, 7.2, 6.46]], "Si": [[9.05, 0.15, 0.89], [5.67, 2.57, 2.64], [9.88, 1.06, 5.95], [9.59, 7.23, 5.72], [0.91, 7.09, 1.61], [6.83, 6.74, 2.27], [5.11, 1.73, 6.39], [3.68, 6.85, 5.56], [7.36, 4.2, 0.66]], "Zr": [[10.24, 5.46, 9.62], [9.07, 4.93, 3.49], [7.92, 3.17, 7.54], [2.66, 1.05, 1.26], [5.24, 10.31, 3.34], [1.81, 9.21, 3.71], [3.77, 8.84, 0.47], [5.15, 8.46, 8.12], [2.43, 4.07, 9.59]]}}, "density": {"method": "The volume that VASP's r²SCAN+rVV10 gave after the learned potential's quench.", "known_error": "It was 4% from the measured density (root mean square) in 45 oxide glasses and dense films.", "g_per_cm3": 3.57}, "thermal_conductivity": {"method": "Calculated by the harmonic theory of Allen and Feldman, in r²SCAN+rVV10 without spin, by our plane-wave PAW DFT code. That relaxed the cell's atoms again at its volume, to 0.003 eV/Å, and found its force constants by perturbation theory, at 500 eV and Γ. They were interpolated to 4×4×4 wavevectors, with the long-ranged forces of the Born charges. A mode's diffusivity sums its couplings to the others by the heat flux, and we gave that sum's delta function a Gaussian's standard deviation of 1.4 meV, which is four spacings of the lower half of the modes. The modes have Bose–Einstein statistics, and the structure is frozen at every temperature. Anharmonicity, the long free paths of sound waves, any electrons' heat and a film's interfaces are left out.", "known_error": "It usually reads low, and it failed its check on films. For about 55 bulk oxide glasses at room temperature, it gave a median 0.8 of the measured value, and 0.65 to 1.1 for eight in ten. About a quarter of those were measured as diffusivities, which we multiplied by our own heat capacities. For 19 oxide and nitride films the median was 0.8 too, but that range was 0.5 to 1.6, and it predicted the changes between one laboratory's films no better than assuming none. In–Zn and In–Ga–Zn oxides read 0.45 to 0.75, and no oxide of Hf or Zr could be checked. Other temperatures are nearly unchecked, and the cold values can be much lower still, as Si₃N₄'s was at 100 K.", "at_300_k_w_per_m_k": 1.03, "along_x_y_and_z_at_300_k_w_per_m_k": [1.04, 1.03, 1.02], "by_temperature_w_per_m_k": {"100 K": 0.453, "150 K": 0.668, "200 K": 0.828, "250 K": 0.945, "300 K": 1.03, "400 K": 1.14, "500 K": 1.21, "600 K": 1.25}}, "dielectric_response": {"method": "Perturbation theory in r²SCAN+rVV10 by our DFT code, on a shifted 2×2×2 mesh, with the ions' part from the harmonic modes at Γ. One soft mode can dominate that part in a cell.", "known_error": "These weren't themselves checked against measurements. In 356 oxide cells both constants were a median 2% above those of a method in VASP, whose static constant erred by about 25% against measured oxides. That one was 1.6 to 1.8 times too high for five of nine films with much La or Zr, and only 0.4 to 0.6 of the four highest measured constants, those of Nb₂O₅, SrTa₂O₆, LaLuO₃ and a bismuth borate.", "electronic_dielectric_constant": 3.1, "static_dielectric_constant": 9.27, "mean_born_charges_e": {"Al": 2.91, "O": -1.96, "Si": 3.31, "Zr": 4.55}}, "run_times": ["r²SCAN+rVV10 relaxation, perturbation theory with a field and Allen–Feldman sums in our DFT code (99 atoms): 369 s on 16 vCPUs (AMD EPYC)."]}